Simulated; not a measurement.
{"formula": "Ba4Bi2O", "space_group": "I4mm", "property": "Raman spectrum", "method": {"name": "harmonic modes at Γ, from force constants by displacements in r²SCAN+rVV10, and Born charges and Raman tensors by perturbation theory in r²SCAN, with Placzek's formula for a powder's areas at 532 nm and 300 K, off resonance", "program": "The DFT code, with our own scripts for the modes, their symmetries and their areas", "known_error": "In our tests on 40 insulators, half of 110 measured Raman lines were met within 1.4%, and nine in ten within 7%; the line of largest area was the one that is measured strongest in 8 of 10 crystals (whose spectra we took from memory), and no efficiency was set against a measured one."}, "notes": ["Strongest means of largest area. Widths aren't calculated, and a narrow line may stand taller.", "Only a few kinds of bond are examined in naming a mode's motion, so it may also stretch others.", "The vibrations are calculated without spin–orbit coupling, which can shift them with such heavy atoms.", "The remaining notes are on the crystal's structure and ground state.", "The ground state's two gaps alone don't show whether spin–orbit coupling has inverted the bands.", "Without spin–orbit coupling, the gap in r²SCAN+rVV10 of a compound of Pb, Bi or Po can be far wider than the real one, as it is in PbTe and Bi₂Te₃.", "With spin–orbit coupling a gap in r²SCAN+rVV10 is usually too narrow, unless the bands are inverted, so it needn't be nearer the real one than the gap without."], "caution": "Some of these results are doubtful; see the notes after them.", "values": {"lines_allowed_by_symmetry": 12, "strongest_line_cm-1": 74, "strongest_line_percent_of_area": 24, "strongest_line_efficiency_1e-9_per_cm_per_sr": 1100, "total_efficiency_1e-9_per_cm_per_sr": 4600, "lines": [{"frequency_cm-1": 45, "symmetry": "E", "area_percent_of_strongest": null, "kinetic_energy_and_motion": "Bi 63%, Ba 37%"}, {"frequency_cm-1": 56, "symmetry": "E", "area_percent_of_strongest": 53, "kinetic_energy_and_motion": "Ba 87%"}, {"frequency_cm-1": 61, "symmetry": "B1", "area_percent_of_strongest": 3, "kinetic_energy_and_motion": "Ba 100%"}, {"frequency_cm-1": 66, "symmetry": "E", "area_percent_of_strongest": 62, "kinetic_energy_and_motion": "Ba 51%, Bi 48%"}, {"frequency_cm-1": 69, "symmetry": "A1", "area_percent_of_strongest": 66, "kinetic_energy_and_motion": "Ba 50%, Bi 45%"}, {"frequency_cm-1": 74, "symmetry": "E", "area_percent_of_strongest": 100, "kinetic_energy_and_motion": "Ba 68%, Bi 32%"}, {"frequency_cm-1": 79, "symmetry": "A1", "area_percent_of_strongest": 15, "kinetic_energy_and_motion": "Ba 50%, Bi 48%"}, {"frequency_cm-1": 92, "symmetry": "A1", "area_percent_of_strongest": 30, "kinetic_energy_and_motion": "Bi 61%, Ba 38%"}, {"frequency_cm-1": 106, "symmetry": "A1", "area_percent_of_strongest": 14, "kinetic_energy_and_motion": "Ba 94%"}, {"frequency_cm-1": 108, "symmetry": "E", "area_percent_of_strongest": 12, "kinetic_energy_and_motion": "Ba 96%"}, {"frequency_cm-1": 201, "symmetry": "E", "area_percent_of_strongest": 25, "kinetic_energy_and_motion": "O 95%; stretches Ba–O"}, {"frequency_cm-1": 217, "symmetry": "A1", "area_percent_of_strongest": 34, "kinetic_energy_and_motion": "O 88%; stretches Ba–O"}], "optical_modes_by_where_symmetry_allows_them": {"Raman": "B1", "Raman and infrared": "5A1 + 6E"}, "mean_electronic_permittivity": 8.84}, "structure": {"cell": {"a": 5.26, "c": 18.766}, "sites": [["Ba", "2a", 0, 0, 0], ["Ba", "2a", 0, 0, 0.3436], ["Ba", "4b", 0, 0.5, 0.1632], ["Bi", "2a", 0, 0, 0.5276], ["Bi", "2a", 0, 0, 0.8023], ["O", "2a", 0, 0, 0.144]], "relaxed_in": "r²SCAN+rVV10", "starting_structure": "a calculated one from the Materials Project"}, "ground_state": {"method": "r²SCAN+rVV10", "program": "dft", "energy_above_hull_meV_per_atom": 0, "magnetic_order": "none"}, "notes_on_the_results": {"notes": ["Its lines under 50 cm⁻¹ aren't counted among the strongest, in the shares or in the efficiencies. They lie close to the laser's own line, and their areas go nearly as the inverse square of an unsure frequency. As calculated, and in percent of the strongest line above 50 cm⁻¹, the area is 2 at 45 cm⁻¹.", "The line at 69 cm⁻¹ is 66% as strong as the strongest, so the calculation's error could make them change places.", "For the three strongest lines above 50 cm⁻¹, the sites with at least 15% of the kinetic energy are: Ba1 (48%), Bi1 (25%) and Ba2 (17%) in the E line at 74 cm⁻¹; Ba2 (44%), Bi2 (28%) and Bi1 (17%) in the A1 line at 69 cm⁻¹; Ba3 (44%), Bi1 (26%) and Bi2 (23%) in the E line at 66 cm⁻¹. An element's sites are numbered in the structure's order.", "With a least direct gap of only 0.86 eV in r²SCAN+rVV10, the Raman strengths are rough, and in our test a gap of 1.2 eV gave ZnO the wrong strongest line. They grow fast as a gap narrows, so any error in the gap shows in them, and a laser of 2.33 eV that is near the real gap, or above it, gives other strengths, by resonance.", "Polar modes are given at their transverse frequencies, with only the Raman area that is scattered within about 15 cm⁻¹ of those. Their longitudinal and oblique waves scatter at other frequencies, up to 244 cm⁻¹, and are left out of the lines, the total and the shares.", "A separate calculation of its harmonic spectrum, by frozen waves, found no imaginary mode at its own wavevectors."]}, "run_times": {"this_property": ["r²SCAN+rVV10 finite-difference Γ-point phonons with their ground state (7 atoms, 100 k-points): 5.7 min on 4 vCPUs (Intel Xeon Platinum 8488C).", "r²SCAN DFPT permittivity and Born charges with their ground state (7 atoms, 100 k-points, 600-point k-mesh for the density and further k-points of its own for the field's response): 94 s on 4 vCPUs (AMD EPYC 9R45).", "r²SCAN DFPT Raman tensors and χ⁽²⁾ with their ground state (7 atoms, 5×5×5 k-mesh, 10×10×10 k-mesh for the density and further k-points of its own for the field's response): 5.2 min on 16 vCPUs (AMD EPYC).", "Together these used 1.9 vCPU-hours."]}}